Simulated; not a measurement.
{"film": "amorphous In–Ga–Zn oxide (In:Ga:Zn = 3:1:1)", "defect": "one H in an oxygen vacancy", "method": "Plane-wave PAW DFT in VASP 6.6.1, with the potentials In_d, Ga_d_GW, Zn, O and H, at 450 eV, in a periodic amorphous cell of about 72 metal atoms, made self-consistent at the one k-point (¼, ¼, ¼). Each run begins with a rough one in PBEsol, which in a charged cell gives a BRMIX warning, as it starts from neutral atoms. Every run is a single point at a structure that r²SCAN relaxed in our DFT code, in a cell that a learned potential had quenched. A defect's structure is a minimum from a search about one site. It needn't be the lowest there, nor its charge the stable one. The cell has one defect for about 100 O, and a uniform background cancels any charge. Its O are matched to the perfect film's by the least movement, which also names any vacant site, and a distance from the defect is from the nearest of that site and its H. r²SCAN and LAK are meta-GGAs, and HSE06 is a screened hybrid. A shift is a core electron's binding energy, as XPS sees it, less its element's mean in the perfect cell. An initial-state shift has no hole, and is that of the depth of r²SCAN's 1s level, for the metals too. A shift with the hole comes from the cost in total energy of taking an electron from one atom's O 1s, In 3d, Ga 2p or Zn 2p shell and out of the cell, while the valence electrons relax, without spin, and the atoms and the other core electrons are held. That cost less the 1s level's depth is set against its mean over eight O, or two atoms of that metal, drawn at random from the perfect cell, and the difference is added to the initial-state shift. A defect's cell is aligned with the perfect one on the levels of the half of the atoms that lie furthest from the defect. The atoms described are any hydroxyl's O, the nearest metal to any H on metal and, where electrons are trapped, the nearby metal or pair of metals whose spheres gain most s electrons in r²SCAN. Beside an H, those must also match the metals that hold the electrons in our DFT code. If that leaves no O or no metal, the most changed one is added, which is that within 4 Å whose 1s level the defect moves most, up or down. In, Ga and Zn count as bonded to O within 2.65, 2.35 and 2.5 Å, and to H within 2.45, 2.2 and 2.25, and H to O within 1.3.", "film's_making": "The film is modelled by 8 cubic, periodic and stoichiometric cells of 168 atoms, with no surface and no hydrogen of their own. A learned potential cooled each from a melt, at 10 K/ps from 1,900 to 700 K, at no pressure. r²SCAN relaxed the cells to zero pressure, though a cube keeps a shear stress of about 1 GPa, and aged them: it put a vacancy (neutral, and +2) or a proton at each O, or a hydride beside each metal atom, relaxed, undid that and relaxed again, and kept any form that was over 0.04 eV lower with no O–O or metal–metal bond. A wider search can still find lower ones. A sputtered or ALD film isn't made so, and its structure may differ.", "known_errors": "An initial-state shift can have the wrong sign beside a defect: in our first 450 or so defects, r²SCAN's hole added 0.4 to 1.0 eV at a hydroxyl, and took 0.3 to 1.0 eV from a metal with trapped electrons, 0.2 ± 0.1 from a hydride's metal and 0.1 ± 0.2 from an O beside a vacancy. Beside a charged defect that was alone, with no free carriers, the shifts would be roughly 0.2 eV higher for each positive charge and lower for each negative one, which can be 100% of them, and that isn't added. The few drawn atoms leave the zero of the shifts with a hole unsure by about 0.04 eV, or 8% of a shift of 0.5 eV. In five defects' cells, a cutoff of 600 eV or four k-points moved r²SCAN's shifts by at most 0.01 eV, or 2% of their mean size. Between gases, such shifts were within about 5% of those of PySCF with all electrons, though each metal had only two or three gases. No larger cell was tried, and no second code has repeated a film.", "lab_check": "Against hydroxyls' measured O 1s shifts in eight crystalline hydroxides and oxyhydroxides, r²SCAN's were 14% (0.16 eV) off on average, mostly too small, which passes our bar of 25%. LAK's and HSE06's were 12% off. In amorphous InGaZnO₄, ZnGa₂O₄ and ZnAl₂O₄, seven separations of O 1s from a metal's line, less the same in that metal's own oxide, were 92% (0.23 eV) off in r²SCAN, which misses that bar, though the sources themselves scatter by 0.1 to 0.3 eV. The shifts of metal–metal bonds in GaSe and InSe had the right sign and were 33% too small, but are too few for a test. No shift at a vacancy or a hydride was checked.", "series": "XPS shifts: single H atoms in oxygen vacancies in amorphous In–Ga–Zn oxide (In:Ga:Zn = 3:1:1)", "cell": {"name": "cell 6, site 71", "atoms_with_no_defect": "In42 Ga14 Zn14 O98", "side_Å": 13.04, "film's_density_g/cm³": 6.27}, "charge": "−1", "hydrogen_is": "H on metal", "metals_about_the_vacant_site_in_the_perfect_film": "In2GaZn", "atoms_within_4_Å_of_the_defect_or_described_below,_by_their_numbers_in_this_cell,_xyz_in_Å": "the vacant site: -0.28 -3.34 -0.40; H 167: 0.00 0.00 0.00; Ga 42: -1.02 -0.22 -1.14; In 28: -1.70 -4.28 -1.14; In 27: -1.17 -2.30 0.93; Zn 69: -0.16 0.93 2.05; O 140: 1.68 0.69 1.51; O 120: 2.06 -1.15 -0.31; O 139: 0.88 -2.97 1.68; In 6: 1.32 -4.92 0.72; Zn 63: 1.74 -2.45 -1.63; O 155: -0.42 -5.84 -0.03; O 133: -0.85 -0.77 2.38; O 112: -2.52 -0.98 -0.40; O 74: -0.87 2.40 0.99; O 100: -1.58 1.41 -1.84; In 0: 2.66 0.87 -0.30; O 72: -0.28 -1.01 -2.62; O 110: 1.52 1.78 -1.79; O 144: 2.63 -3.97 -0.64; In 24: -0.37 2.88 -1.06; O 124: 0.87 -3.50 -3.32; In 23: 2.44 -1.34 1.79; O 129: -2.41 -3.33 -2.95; O 131: -1.01 -5.80 -2.63; Zn 61: -0.84 -2.48 -3.75; In 21: 1.10 0.37 -3.47; O 77: -3.35 -5.44 -0.44; O 161: -2.77 -2.63 2.30; Ga 45: -3.92 0.21 -0.67; O 89: 1.01 -5.63 2.62", "about_this_form": ["A wider search in r²SCAN has since found a lower form at this site and charge.", "Its H is bonded as at charge +1, and metals nearby trap the two further electrons. Except in Ga-rich films with no In, such forms nearly always lie over their site's form at +1 in HSE06, even with the Fermi level at the conduction edge."], "atoms": [{"line": "O 1s of atom 120", "is": "the most changed O within 4 Å", "neighbours_(and_how_many_O_each_metal_has)": "Zn at 1.88 Å (4 O), In at 2.10 Å (5 O), In at 2.14 Å (6 O)", "from_the_defect_Å": 2.38, "in_the_perfect_film": "Ga at 1.86 Å (4 O), Zn at 2.06 Å (5 O), In at 2.34 Å (6 O), In at 2.48 Å (5 O)", "moved_from_there_Å": 1.48, "initial-state_shift_in_r²SCAN_eV": -1.35, "of_which_the_change_from_the_perfect_film_eV": -1.2, "shift_with_the_hole_eV": {"r²SCAN": -1.49, "LAK": -1.53, "HSE06": -1.56}}, {"line": "Ga 2p of atom 42", "is": "the nearest metal to an H on metal", "neighbours": "O at 1.83, 1.84 and 1.86 Å; H at 1.54 Å; nearest metal In at 2.94 Å", "from_the_defect_Å": 1.54, "in_the_perfect_film": "O at 1.82, 1.83, 1.85 and 1.86 Å; nearest metal In at 2.86 Å", "moved_from_there_Å": 0.35, "initial-state_shift_in_r²SCAN_eV": -0.39, "of_which_the_change_from_the_perfect_film_eV": -0.13, "shift_with_the_hole_eV": {"r²SCAN": -0.61, "LAK": -0.62, "HSE06": -0.68}}, {"line": "In 3d of atom 27", "is": "a metal with a share of the trapped electrons", "neighbours": "O at 2.13, 2.13, 2.28 and 2.31 Å; nearest metal In at 2.91 Å", "from_the_defect_Å": 1.91, "in_the_perfect_film": "O at 2.07, 2.13, 2.14, 2.17, 2.30 and 2.34 Å; nearest metal Ga at 2.86 Å", "moved_from_there_Å": 0.65, "s_electrons_gained_in_r²SCAN": 0.13, "initial-state_shift_in_r²SCAN_eV": 0.36, "of_which_the_change_from_the_perfect_film_eV": 0.66, "shift_with_the_hole_eV": {"r²SCAN": -0.23, "LAK": -0.25, "HSE06": -0.26}}, {"line": "In 3d of atom 28", "is": "a metal with a share of the trapped electrons", "neighbours": "O at 2.14, 2.16, 2.24 and 2.30 Å; nearest metal In at 2.91 Å", "from_the_defect_Å": 1.85, "in_the_perfect_film": "O at 2.06, 2.09, 2.11, 2.13 and 2.29 Å; nearest metal In at 3.13 Å", "moved_from_there_Å": 0.27, "s_electrons_gained_in_r²SCAN": 0.11, "initial-state_shift_in_r²SCAN_eV": 0.3, "of_which_the_change_from_the_perfect_film_eV": 0.25, "shift_with_the_hole_eV": {"r²SCAN": -0.26, "LAK": -0.29, "HSE06": -0.29}}], "other_atoms_within_4_Å": {"columns": "the atom (and its neighbours), its distance from the defect in Å, its initial-state shift in r²SCAN, and the change in that from the perfect film, in eV", "rows": ["Zn 69 (4 O) 2.25 -0.39 0.11", "O 140 (In3Zn) 2.37 -0.55 -0.44", "O 139 (In4) 2.41 0.12 0.01", "In 6 (5 O, was 6 O) 2.51 -0.04 -0.19", "Zn 63 (4 O, was 5 O) 2.53 0.05 0.01", "O 155 (In4) 2.53 0.09 0.20", "O 133 (In2Zn) 2.64 -0.23 0.36", "O 112 (InGa2) 2.73 -0.43 -0.27", "O 74 (In2Zn2) 2.74 0.18 0.11", "O 100 (InGa2) 2.80 0.00 -0.03", "In 0 (5 O) 2.82 -0.49 -0.72", "O 72 (InGaZn) 2.82 -0.22 -0.05", "O 110 (In4) 2.95 0.54 0.04", "O 144 (In3Zn) 2.98 -0.09 -0.05", "In 24 (6 O) 3.09 -0.10 0.10", "O 124 (InGaZn2) 3.15 0.11 0.06", "In 23 (6 O, was 5 O) 3.31 -0.11 -0.05", "O 129 (InGaZn) 3.32 0.15 -0.17", "O 131 (In3Ga) 3.40 0.04 -0.11", "Zn 61 (4 O) 3.51 0.06 0.13", "In 21 (5 O) 3.66 0.27 -0.19", "O 77 (In3) 3.72 -0.24 -0.18", "O 161 (In4, was In3) 3.74 0.18 0.48", "Ga 45 (4 O) 3.98 -0.21 -0.13", "O 89 (In3) 4.00 -0.42 -0.13"]}, "initial-state_shifts_in_r²SCAN_of_the_cell's_97_O": {"mean_change_from_the_perfect_film_of_the_17_within_4_Å_eV": -0.08, "greatest_eV": {"here": 0.71, "at_the_same_sites_in_the_perfect_film": 0.77}, "number_over_+0.8_eV": {"here": 0, "at_the_same_sites_in_the_perfect_film": 0}}, "rough_addition_to_the_shifts_beside_the_defect_if_it_were_alone,_with_no_background_or_free_carriers,_as_a_point_charge_in_the_film's_calculated_static_permittivity_eV": -0.19, "mean_seconds_for_one_hole_on_16_vCPUs,_with_the_last_two_starting_from_r²SCAN's_orbitals": {"the start in PBEsol": 246, "r²SCAN": 430, "LAK": 530, "HSE06": 2618}, "run_times": ["r²SCAN ground state, with core levels and field gradients, in VASP, 2 runs (168 atoms): 667 to 889 s each on 16 vCPUs (AMD EPYC, Intel Xeon).", "single points with a core hole in r²SCAN, then LAK, then HSE06, in VASP, 4 runs (168 atoms): 3,593 to 4,021 s each on 16 vCPUs (AMD EPYC, Intel Xeon).", "LAK ground state, with core levels and field gradients, in VASP (168 atoms): 493 s on 16 vCPUs (AMD EPYC).", "HSE06 ground state, with core levels and field gradients, in VASP (168 atoms): 3,853 s on 16 vCPUs (AMD EPYC)."]}